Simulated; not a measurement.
{"formula": "Sr5InAl8", "space_group": "R-3m", "property": "plasma frequency and Fermi velocity", "method": {"name": "r²SCAN", "program": "The DFT code and BoltzTraP2 26.3.1", "known_error": "In our tests on 28 metals, its plasma frequencies missed the measured ones by 13% in the median and were mostly too high, most of all in the magnets Fe and FeSn, at 1.7 and 2.6 times the measured."}, "notes": ["BoltzTraP2 interpolated the bands from 512 irreducible k-points. The sums over the Fermi surface are at 300 K, without spin–orbit coupling. The plasma frequency is Drude's, unscreened. All electrons are taken to have one mean free path λ, which isn't calculated. Correlations that make electrons heavier are left out."], "structure": {"cell": {"a": 5.893, "c": 35.962}, "sites": [["Sr", "3a", 0, 0, 0], ["Sr", "6c", 0, 0, 0.1838], ["Sr", "6c", 0, 0, 0.2835], ["In", "3b", 0, 0, 0.5], ["Al", "6c", 0, 0, 0.3759], ["Al", "18h", 0.1596, 0.8404, 0.0991]], "relaxed_in": "r²SCAN", "starting_structure": "a calculated one, made by putting other elements into a structure from the Materials Project or the Crystallography Open Database and relaxing it with the learned potential PET-OMat"}, "values": {"plasma_frequency_eV": 2.95, "rms_fermi_velocity_1e5_m_per_s": 4.14, "resistivity_times_mean_free_path_1e-16_ohm_m2": 25.2, "lowest_plasma_frequency_eV": 1.88, "highest_plasma_frequency_eV": 3.36, "resistivity_times_mean_free_path_along_best_axis_1e-16_ohm_m2": 20.3, "resistivity_times_mean_free_path_along_worst_axis_1e-16_ohm_m2": 48.8}, "ground_state": {"method": "r²SCAN", "program": "dft", "energy_above_hull_meV_per_atom": 23, "magnetic_order": "none"}, "notes_on_the_results": {"notes": ["The plasma frequency is 3.36 eV in the ab plane and 1.88 along c, with a root mean square of 2.95. On their own k-mesh, these sums have 0.50 states per eV and atom at the Fermi level.", "The resistivity times λ is 20.3 × 10⁻¹⁶ Ω m² in the ab plane and 48.8 along c, with a harmonic mean of 25.2."]}, "run_times": {"this_property": ["r²SCAN single point with band energies, 7 runs (14 atoms, 196 k-points): from 8 s (bands at 35 k-points) to 29 s (bands at 320 k-points) on 16 vCPUs (AMD EPYC), summing to 2.3 min.", "BoltzTraP2, band interpolation and Boltzmann transport, 4 runs (14 atoms, 6 bands): from 3 s (35 irreducible k-points) to 5 s (512 irreducible k-points) on 4 vCPUs (AMD EPYC), summing to 15 s.", "Together these used 38 vCPU-minutes."]}}